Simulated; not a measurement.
{"formula": "SrCo2(HAsO4)(AsO4)(OH)·H2O", "space_group": "P2_1/c", "property": "band gap", "method": {"name": "HSE06, without phonons or spin–orbit coupling", "program": "dft", "known_error": "In our tests on 44 magnetic insulators of 3d metals, HSE06 missed the measured gap, mostly an edge of absorption, by 0.7 eV on average, and was usually too wide."}, "notes": ["Excitations within a partly filled d shell can absorb light far below this gap.", "The remaining notes are on the crystal's structure and ground state.", "r²SCAN+U can choose the wrong magnetic order, or give one to a crystal that really has none."], "caution": "The crystal's structure or ground state is in some doubt; see the notes after the results.", "structure": {"cell": {"a": 7.505, "b": 12.907, "c": 9.105, "beta": 114.16}, "sites": [["Sr", "4e", 0.4948, 0.1297, 0.2448], ["Co", "2a", 0, 0, 0], ["Co", "2c", 0, 0, 0.5], ["Co", "4e", 0.0084, 0.2492, 0.0042], ["H", "4e", 0.0619, 0.1249, 0.2919], ["H", "4e", 0.1768, 0.6285, 0.3868], ["H", "4e", 0.2604, 0.1275, 0.4626], ["H", "4e", 0.3896, 0.5855, 0.5988], ["As", "4e", 0.2826, 0.1184, 0.8212], ["As", "4e", 0.281, 0.6331, 0.8305], ["O", "4e", 0.0494, 0.6238, 0.388], ["O", "4e", 0.1152, 0.1243, 0.4157], ["O", "4e", 0.1176, 0.6232, 0.9161], ["O", "4e", 0.1786, 0.1227, 0.9539], ["O", "4e", 0.2314, 0.7416, 0.7147], ["O", "4e", 0.2456, 0.0082, 0.7148], ["O", "4e", 0.2581, 0.2268, 0.7149], ["O", "4e", 0.2682, 0.5314, 0.7064], ["O", "4e", 0.4701, 0.612, 0.5428], ["O", "4e", 0.4976, 0.1403, 0.5181]], "relaxed_in": "r²SCAN+U (U = 2.3 eV on Co)", "starting_structure": "a calculated one from the Materials Project"}, "values": {"band_gap_eV": 4.24, "gap_type": "direct", "valence_top_at": "Γ", "conduction_bottom_at": "Γ", "least_direct_gap_eV": 4.24, "sizes_of_the_largest_moments_within_atomic_spheres_μB": {"Co": 2.64}}, "ground_state": {"method": "r²SCAN+U", "program": "dft", "energy_above_hull_meV_per_atom": 0, "band_gap_eV": 3.31, "magnetic_order": "antiferromagnetic", "kind_of_order_is_decided_in_this_method": false}, "notes_on_the_results": {"notes": ["The remaining notes are on the crystal's structure and ground state.", "The magnetic order is undecided, since the lowest states are too close to rank with confidence."]}, "run_times": {"this_property": ["HSE06 single point with band energies (76 atoms, 8 k-points, bands at 5 k-points, spin-polarised): 4.2 min on 32 vCPUs (Intel Xeon)."]}}